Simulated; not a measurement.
{"formula": "Cd2Br3Cl", "space_group": "Pm", "property": "orbital make-up of the electronic states", "method": {"name": "r²SCAN+rVV10, with Löwdin's projections of the states", "program": "our DFT code", "known_error": "In our tests on 61 crystals, our DFT code and VASP agreed within 0.05 eV on a centre and 1 point on a share nine times in ten, but another choice of orbitals often changes a share by 10 to 60% of itself, and typically moves a centre by 0.1 eV, or by 0.3 for an early metal's d and 0.7 for a metal's p."}, "notes": ["Our DFT code projects the states on free atoms' orbitals, made orthogonal by Löwdin's method, and our own script averages over energy, so counts and shares are approximate.", "A shell's centre is the mean energy of the middle 80% of its filled states, over all its element's atoms, and its marks are the means around their 10% and 90% points. Its count includes its share of the bonds, so a formally empty shell has one too.", "In our tests against measurement (in arXiv:1505.05245 and arXiv:2007.11150), r²SCAN put the d states of Zn and Cd 1.6 to 3.2 eV too high.", "Energies are from the valence-band top, and states are counted down to −17 eV. A shell may have gaps between its marks, so its centre is a mean and needn't be a level. Weight in a distant band can pull a mark far out, and the centre too.", "The shares of the highest filled and the lowest empty state are means over any states that are degenerate with them. Those within 0.3 eV can differ, since a flatter band nearby can outweigh that state.", "These states are calculated without spin–orbit coupling, which would split Br 4p.", "The remaining notes are on the crystal's structure and ground state.", "The gap of a halide in r²SCAN+rVV10 is typically 25 to 35% too narrow, by our tests."], "caution": "Some of these results are doubtful; see the notes after them.", "structure": {"cell": {"a": 6.824, "b": 3.946, "c": 6.606, "beta": 110.02}, "sites": [["Cd", "1a", 0, 0, 0], ["Cd", "1b", 0.4959, 0.5, 0.9986], ["Br", "1a", 0.247, 0, 0.7434], ["Br", "1a", 0.7487, 0, 0.2522], ["Br", "1b", 0.7468, 0.5, 0.7459], ["Cl", "1b", 0.2395, 0.5, 0.2255]], "relaxed_in": "r²SCAN+rVV10", "starting_structure": "a calculated one from the Open Quantum Materials Database"}, "values": {"filled_shells": {"Cd 4d": {"electrons_per_atom": 10.0, "centre_eV": -6.98, "lower_mark_eV": -7.2, "upper_mark_eV": -6.7}, "Br 4p": {"electrons_per_atom": 5.6, "centre_eV": -1.41, "lower_mark_eV": -3.3, "upper_mark_eV": -0.2}, "Cl 3p": {"electrons_per_atom": 5.7, "centre_eV": -1.96, "lower_mark_eV": -3.7, "upper_mark_eV": -0.6}}, "shares_within_0.3_eV_of_the_valence_band_top_percent": {"Br 4p": 90, "Cl 3p": 6, "Cd 4d": 4, "the rest": 1}, "shares_within_0.3_eV_of_the_conduction_band_bottom_percent": {"Br 4p": 18, "Cl 3p": 4, "the rest": 78}, "shares_of_the_highest_filled_state_percent": {"Br 4p": 95, "Cd 4d": 4}, "shares_of_the_lowest_empty_state_percent": {"Br 4p": 16, "Cl 3p": 3, "the rest": 81}}, "ground_state": {"method": "r²SCAN+rVV10", "program": "our DFT code", "energy_above_hull_meV_per_atom": 3, "magnetic_order": "none"}, "notes_on_the_results": {"notes": ["The rest of the states lies in shells that aren't named, such as most elements' outer s, or in no orbital, as between the atoms. At the conduction-band bottom it is so large that the named shells are a poor description. Most metals' empty p shells aren't projected on, so their neighbours' counts and shares take in part of that weight."]}, "run_times": {"this_property": ["Our DFT code, r²SCAN+rVV10 single point with density of states (6 atoms, 112 k-points, 1,134-point k-mesh for the density of states): 40 s on 16 vCPUs (Intel Xeon)."]}}